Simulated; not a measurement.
{"material": "amorphous Si₇₄Zr₁₈B₈ oxide", "family": "silicate glasses and oxynitrides", "design": {"base": "Si", "second": "B", "second_percent": 8, "third": "Zr", "third_percent": 18, "fourth": null, "fourth_percent": 0, "nitrogen": 0}, "nominal_atomic_percent": {"B": 2.7, "O": 66.22, "Si": 25.0, "Zr": 6.08}, "method": "One cell of this glass, which learned potentials quenched from the melt and DFT then relaxed. One cell's values scatter about the glass's. Springs kept the hot anions from pairing. So fast a quench leaves more disorder than a real glass has, and the composition may really crystallise or unmix. VASP then calculated the cells in r²SCAN+rVV10 at one k-point, without spin. A cell counts as relaxed if no force is over 0.15 eV/Å. A learned potential proposes how the ions follow a strain or a field, and directions in which it slides are pinned. That can leave one cell's modulus a fifth too high. The moduli are Voigt's averages, an upper bound. Neighbours are counted within 1.32 times the cation's usual distance to its three nearest anions, and their means are over the cations. The mean bond length averages each kind of bond's median. The formation energy is from the elements' crystals and molecules, whose runs had their own cutoff and k-meshes, with no correction. The electrons' responses are plain r²SCAN's. The spectrum is of independent electrons on a finer mesh, with the empty bands raised by HSE06's shift. Tauc's line is fitted where α is 30,000 to 200,000 per cm, and no gap is given where it ends well below the cells' lowest transitions. The index is at 633 nm, from ε∞ in a finite field, with that spectrum's dispersion.", "check_against_measurements": {"summary": "Against measurements on dense films and bulk glasses of oxides and oxynitrides, this method's mean error, and its root-mean-square error in a change, were: density 1% low and 5% (45 cases); Young's modulus 18% low and 21% (29 cases); index 1% high and 3% (34 cases); dielectric constant κ 3% low and 37% (76 cases); Tauc gap 13% low and 23% (31 cases, and 1 with no value). Over amorphous materials of all sorts, they were 1% high and 2% for 50 bond lengths, and 1% high and 13% for 53 coordination numbers. No formation energy or thermal conductivity was compared.", "properties": {"density": {"bar": "met", "least_change_taken_as_resolved": "12%"}, "Young's modulus": {"bar": "missed, with an error in a change of 21% (23% among films), against a bar of 11% and 64% for predicting no change", "least_change_taken_as_resolved": "26%"}, "refractive index": {"bar": "missed, with an error in a change of 4.1% among films, against a bar of 3.5% and 19% for predicting no change", "least_change_taken_as_resolved": "7%"}, "dielectric constant κ": {"bar": "missed, with an error in a change of 37% (45% among films), against a bar of 15% and 90% for predicting no change", "least_change_taken_as_resolved": "57%"}, "Tauc gap": {"bar": "missed, with an error in a change of 23%, against a bar of 9% and 39% for predicting no change", "least_change_taken_as_resolved": "26%"}, "mean bond length": {"bar": "missed, with an error in a change of 2.7% among films, against a bar of 2% and 22% for predicting no change", "least_change_taken_as_resolved": "4%"}, "mean coordination number": {"bar": "missed, with an error in a change of 13% (15% among films), against a bar of 10% and 69% for predicting no change", "least_change_taken_as_resolved": "17%"}}}, "atoms_in_the_cell": {"B": 2, "O": 65, "Si": 25, "Zr": 6}, "density_g_per_cm3": 2.59, "youngs_modulus_gpa": 59.773, "mean_coordination": 4.121, "mean_bond_length_angstrom": 1.698, "formation_energy_ev_per_atom": -3.047, "static_dielectric_constant": 4.897, "refractive_index": 1.554, "tauc_gap_ev": 6.246, "bulk_modulus_gpa": 31.516, "shear_modulus_gpa": 25.244, "electronic_dielectric_constant": 2.38, "hse06_gap_between_levels_at_gamma_ev": 6.229, "failures": [], "structure_from_the_learned_potential": {"cubic_cell_side_angstrom": 11.405, "positions_angstrom": {"B": [[0.524, 2.189, 4.155], [11.065, 5.17, 10.236]], "O": [[8.315, 10.133, 4.389], [0.089, 5.243, 4.622], [7.64, 6.811, 1.105], [6.415, 0.553, 4.133], [4.633, 6.187, 7.06], [3.438, 6.175, 10.833], [1.172, 1.329, 1.488], [9.717, 7.917, 4.942], [1.586, 3.018, 4.441], [1.018, 4.053, 6.784], [9.95, 6.023, 2.269], [5.867, 9.456, 4.705], [5.515, 1.646, 7.046], [1.073, 7.711, 3.661], [0.65, 6.597, 7.109], [2.603, 7.261, 1.623], [1.46, 10.96, 7.556], [8.191, 2.905, 10.449], [3.476, 1.179, 11.292], [10.073, 10.447, 7.168], [7.088, 0.875, 8.948], [4.094, 3.745, 6.709], [2.952, 8.896, 8.235], [10.713, 2.683, 3.843], [2.216, 5.169, 8.8], [6.142, 8.799, 1.927], [6.799, 9.102, 10.796], [7.067, 6.54, 6.207], [0.962, 9.059, 6.193], [7.025, 11.006, 6.558], [6.796, 6.873, 3.592], [6.842, 6.63, 8.836], [10.453, 10.945, 1.017], [3.573, 8.472, 3.75], [1.333, 1.684, 9.179], [1.824, 9.73, 2.155], [2.22, 3.863, 11.167], [4.33, 8.546, 0.066], [5.101, 6.433, 1.487], [2.877, 1.527, 6.965], [3.765, 9.849, 6.056], [4.322, 2.035, 4.741], [10.154, 4.576, 11.045], [9.639, 7.497, 11.314], [5.336, 10.92, 0.69], [10.478, 1.896, 11.164], [5.407, 5.062, 4.819], [2.73, 5.343, 5.21], [8.1, 4.767, 4.413], [8.262, 0.456, 11.241], [10.772, 10.108, 3.972], [9.01, 8.806, 8.903], [4.862, 1.605, 2.176], [5.973, 1.851, 11.183], [5.572, 8.454, 7.518], [0.698, 5.891, 10.776], [10.284, 11.016, 9.766], [9.093, 3.348, 1.614], [0.728, 0.809, 4.175], [11.002, 4.928, 8.887], [0.209, 1.42, 6.672], [4.954, 10.792, 8.251], [3.988, 11.052, 3.718], [0.263, 9.014, 8.773], [9.24, 8.537, 2.392]], "Si": [[5.655, 9.389, 0.486], [9.875, 0.321, 11.156], [3.869, 7.104, 0.652], [1.465, 1.226, 7.668], [4.332, 9.468, 7.538], [9.249, 7.201, 1.439], [4.911, 0.991, 3.665], [6.881, 5.77, 4.782], [4.28, 9.681, 4.528], [9.445, 3.191, 0.049], [6.388, 7.205, 2.092], [2.177, 5.286, 10.416], [2.258, 8.314, 2.786], [4.185, 2.202, 6.345], [4.873, 1.05, 0.644], [6.925, 10.654, 4.969], [6.057, 6.903, 7.447], [1.47, 9.324, 7.75], [4.206, 5.124, 5.916], [10.225, 9.824, 8.663], [6.17, 0.352, 7.727], [7.339, 1.517, 10.415], [1.366, 4.406, 5.234], [0.869, 5.22, 7.898], [9.455, 9.119, 3.885]], "Zr": [[0.003, 10.998, 5.842], [7.982, 7.718, 10.124], [9.682, 4.326, 3.275], [0.489, 11.145, 2.364], [0.131, 7.259, 5.281], [1.719, 1.994, 11.123]]}}, "structure_relaxed_by_dft": {"cubic_cell_side_angstrom": 11.4, "positions_angstrom": {"B": [[0.534, 2.178, 4.161], [11.074, 5.197, 10.259]], "O": [[8.314, 10.144, 4.362], [0.063, 5.236, 4.637], [7.657, 6.804, 1.102], [6.402, 0.553, 4.119], [4.617, 6.201, 7.06], [3.462, 6.166, 10.835], [1.179, 1.314, 1.494], [9.691, 7.913, 4.935], [1.587, 3.02, 4.457], [1.001, 4.053, 6.798], [9.963, 6.006, 2.28], [5.868, 9.445, 4.692], [5.502, 1.648, 7.034], [1.051, 7.699, 3.661], [0.674, 6.61, 7.11], [2.61, 7.224, 1.644], [1.452, 10.965, 7.557], [8.204, 2.919, 10.441], [3.469, 1.178, 11.268], [10.063, 10.431, 7.149], [7.098, 0.894, 8.93], [4.084, 3.752, 6.698], [2.952, 8.902, 8.236], [10.713, 2.671, 3.848], [2.21, 5.15, 8.812], [6.163, 8.803, 1.927], [6.796, 9.08, 10.781], [7.056, 6.546, 6.208], [0.965, 9.067, 6.179], [7.02, 11.004, 6.546], [6.821, 6.876, 3.593], [6.825, 6.61, 8.841], [10.449, 10.913, 1.0], [3.561, 8.455, 3.773], [1.319, 1.7, 9.171], [1.837, 9.711, 2.16], [2.213, 3.863, 11.189], [4.323, 8.547, 0.097], [5.116, 6.436, 1.498], [2.867, 1.528, 6.95], [3.775, 9.865, 6.061], [4.306, 2.036, 4.727], [10.2, 4.555, 11.073], [9.665, 7.453, 11.296], [5.341, 10.923, 0.672], [10.477, 1.882, 11.168], [5.389, 5.084, 4.813], [2.707, 5.356, 5.218], [8.089, 4.755, 4.428], [8.252, 0.465, 11.236], [10.772, 10.097, 3.956], [8.996, 8.79, 8.898], [4.848, 1.605, 2.161], [5.969, 1.863, 11.162], [5.576, 8.462, 7.518], [0.724, 5.912, 10.791], [10.27, 11.017, 9.745], [9.089, 3.342, 1.625], [0.742, 0.798, 4.164], [10.986, 4.983, 8.903], [0.203, 1.421, 6.654], [4.959, 10.8, 8.261], [3.981, 11.042, 3.711], [0.254, 9.015, 8.759], [9.247, 8.528, 2.375]], "Si": [[5.663, 9.389, 0.485], [9.865, 0.311, 11.146], [3.877, 7.094, 0.666], [1.457, 1.236, 7.66], [4.335, 9.477, 7.546], [9.271, 7.182, 1.433], [4.897, 0.994, 3.652], [6.874, 5.774, 4.785], [4.279, 9.674, 4.529], [9.454, 3.188, 0.06], [6.408, 7.208, 2.094], [2.192, 5.285, 10.428], [2.254, 8.289, 2.796], [4.174, 2.207, 6.331], [4.87, 1.056, 0.626], [6.923, 10.65, 4.955], [6.047, 6.908, 7.449], [1.469, 9.326, 7.742], [4.19, 5.138, 5.914], [10.207, 9.816, 8.65], [6.172, 0.362, 7.718], [7.341, 1.534, 10.401], [1.351, 4.407, 5.246], [0.864, 5.23, 7.908], [9.448, 9.115, 3.87]], "Zr": [[0.001, 10.995, 5.835], [7.984, 7.684, 10.124], [9.678, 4.315, 3.296], [0.49, 11.118, 2.355], [0.114, 7.258, 5.288], [1.708, 1.994, 11.121]]}}, "run_times": ["melt and quench on the learned potential PET-MAD-S 1.6 (with VASP's single points, to correct its pressure), 6 runs (98 to 103 atoms): 2,678 to 8,295 s each on 4 vCPUs (AMD EPYC, Intel Xeon).", "r²SCAN+rVV10 relaxation in VASP, 6 runs (98 to 103 atoms): 337 to 1,993 s each on 16 vCPUs (AMD EPYC).", "r²SCAN response to a field in VASP, 4 runs (98 to 103 atoms): 1,131 to 2,935 s each on 16 vCPUs (AMD EPYC, Intel Xeon).", "r²SCAN response to a field in VASP (again, by damped steps, as the Born charges had missed their sum rule), 3 runs (98 to 103 atoms): 1,055 to 4,956 s each on 16 vCPUs (AMD EPYC, Intel Xeon).", "r²SCAN+rVV10 force constants in VASP, 4 runs (98 to 103 atoms): 407 to 1,733 s each on 16 vCPUs (AMD EPYC, Intel Xeon).", "r²SCAN+rVV10 elastic constants in VASP, 5 runs (98 to 103 atoms): 775 to 1,772 s each on 16 vCPUs (AMD EPYC, Intel Xeon).", "HSE06 levels in VASP, 4 runs (98 to 103 atoms): 129 to 221 s each on 16 vCPUs (AMD EPYC, Intel Xeon).", "r²SCAN optical spectrum in VASP, 4 runs (98 to 103 atoms): 583 to 1,348 s each on 16 vCPUs (AMD EPYC).", "r²SCAN+rVV10 elastic constants in VASP, with no result: 1,149 s on 16 vCPUs (AMD EPYC)."]}